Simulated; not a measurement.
{"formula": "FeNiRh2", "space_group": "P4/mmm", "property": "relaxed structure and formation energy", "method": {"name": "r²SCAN", "program": "dft", "known_error": "On magnetic metals in our tests, it missed measured formation enthalpies by 0.08 eV per atom and volumes by 2% on average. Its competing phases and elements may have used any of our builds. Put on one zero, their energies agreed within 0.13 meV per atom in nine of ten, but about one magnetic run in fifty ended in another state."}, "notes": ["A learned potential took the relaxation's first steps, and DFT finished it. No distortion of lower symmetry was looked for, except any that an order of spins or orbitals brings, so the crystal may be unstable against one.", "The hull is built from a list of measured and predicted phases of these elements, in the same method. Most of those were relaxed by a learned potential and then loosely by DFT, which in a few left the potential's cell as it was.", "In our tests the cohesive energies of 22 transition metals missed by 0.4 eV per atom on average, and a compound carries its elements' errors in proportion.", "The states at the Fermi level are averaged over about 0.1 eV.", "The formation energy is relative to ferromagnetic bcc Fe, ferromagnetic fcc Ni and fcc Rh.", "Our list of phases has no other structure of this formula, so none was compared.", "r²SCAN puts the magnetic metals Cr, Fe and Co too low in energy beside many of their compounds, so one that has been made can seem unstable, most of all where that element is among its competing phases. In our tests, the formation energies of CoSb, Co₂P, Zr₂Co, HfCo₂, FeGe, FeSi and Cr₃Si lay about 0.1 to 0.2 eV per atom above measured ones, but those of Pt's alloys with Cr or Fe (CrPt₃, FePt, FePt₃ and Fe₃Pt) lay about as far below.", "The calculation leaves out spin–orbit coupling, which is strong on Rh, and can change or remove the moments, and with them the order and any gap.", "r²SCAN can give a metal moments that are too large, or that the real one lacks, and can choose the wrong order."], "structure": {"cell": {"a": 3.776, "c": 3.585}, "sites": [["Fe", "1a", 0, 0, 0], ["Ni", "1c", 0.5, 0.5, 0], ["Rh", "2e", 0, 0.5, 0.5]], "relaxed_in": "r²SCAN", "before_relaxation": {"source": "a calculated one from the Alexandria database", "space_group": "P4/mmm", "cell": {"a": 3.788, "c": 3.628}, "sites": [["Fe", "1a", 0, 0, 0], ["Ni", "1c", 0.5, 0.5, 0], ["Rh", "2e", 0, 0.5, 0.5]]}}, "values": {"formation_energy_eV_per_atom": -0.092, "energy_above_hull_meV_per_atom": 36, "cohesive_energy_eV_per_atom": 5.14, "band_gap_eV": 0.0, "states_at_fermi_level_per_eV_per_atom": 0.95, "unenhanced_sommerfeld_coefficient_mJ_per_K2_per_mol_of_atoms": 2.23, "density_g_per_cm3": 10.41, "volume_Å3_per_atom": 12.78, "magnetic_order": "ferromagnetic", "kind_of_order_is_decided_in_this_method": true, "net_moment_μB_per_formula_unit": 5.4, "dimensions_of_bonding": 3, "is_polar": false, "nearest_neighbours_Å": {"Fe–Rh": 2.6, "Ni–Rh": 2.6}, "neighbours": {"Fe": "8 Rh at 2.60 Å and 4 Ni at 2.67 Å [cuboctahedron]", "Ni": "8 Rh at 2.60 Å and 4 Fe at 2.67 Å [cuboctahedron]", "Rh": "4 Fe at 2.60 Å, 4 Ni at 2.60 Å and 4 Rh at 2.67 Å [cuboctahedron]"}, "shortest_distances_of_other_pairs_Å": {"Fe–Fe": 3.59, "Ni–Ni": 3.59}, "lowest_mixture_of_other_formulas": [{"formula": "FeNi2Rh", "space_group": "P4/mmm", "share_of_atoms": 0.5, "formation_energy_eV_per_atom": -0.135, "structure_is_from": "Alexandria"}, {"formula": "FeRh7", "space_group": "Fm-3m", "share_of_atoms": 0.333, "formation_energy_eV_per_atom": -0.065, "structure_is_from": "Alexandria"}, {"formula": "FeRh", "space_group": "Pm-3m", "share_of_atoms": 0.167, "formation_energy_eV_per_atom": -0.235, "structure_is_from": "the Materials Project"}], "energy_above_that_mixture_meV_per_atom": 36}, "run_times": {"relaxation_and_ground_state": ["The learned potential PET-OMat, first guess at the structure, which DFT may not use (4 atoms): 9 s on 4 vCPUs (AMD EPYC).", "r²SCAN single point, 16 runs: from 6 s (4 atoms, 180 k-points, spin-polarised) to 35 s (16 atoms, 196 k-points, spin-polarised, light settings) on 4 vCPUs (AMD EPYC), summing to 3.5 min.", "r²SCAN single point (16 atoms, 1,014 k-points, spin-polarised): 32 s on 16 vCPUs (AMD EPYC).", "r²SCAN relaxation (4 atoms, 686 k-points, spin-polarised, 6 steps): 17 s on 4 vCPUs (AMD EPYC).", "r²SCAN relaxation, 6 runs (spin-polarised): from 12 s (8 atoms, 350 k-points, 6 steps) to 23 s (16 atoms, 196 k-points, 5 steps) on 16 vCPUs (AMD EPYC), summing to 95 s.", "r²SCAN single point with band energies (4 atoms, 4,056 k-points, bands at 356 k-points, spin-polarised): 12 s on 16 vCPUs (AMD EPYC).", "Together these used 53 vCPU-minutes."]}}